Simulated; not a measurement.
{"formula": "BiMg2SbO6", "space_group": "R3", "property": "dielectric response", "method": {"name": "r²SCAN perturbation theory, at 0 K", "program": "dft", "known_error": "In our tests of r²SCAN on salts of Pb or Bi, without spin–orbit coupling, the static permittivity was typically 17% from the measured one and up to 68% (12 crystals), and no electronic permittivity under 10 was compared with a measurement."}, "notes": ["r²SCAN can greatly overstate the polar distortion of a salt of Pb or Bi, and the frequencies and the static permittivity may then be well off.", "The indices and the reflectance, at normal incidence, hold well below the gap and above the vibrations, and the polarisability is by Clausius and Mossotti's relation. A single permittivity is a mean over directions, and the single index and the reflectance follow from the mean electronic permittivity. The principal indices are listed lowest first, and the birefringence is their spread.", "Tensors have x along a and y in the plane of a and b, and a Born tensor is that of the atom at its site's listed position, with a row for each direction of the field. An element's sites are numbered in the structure's order.", "The listed frequencies are harmonic, at Γ and transverse, with each degenerate set given once. Stability away from Γ wasn't calculated.", "The static permittivity is for a cell that keeps its shape, so it leaves out any part from a piezoelectric strain.", "The remaining notes are on the crystal's structure and ground state.", "With spin–orbit coupling a gap in r²SCAN is usually too narrow, so it needn't be nearer the real one than the gap without."], "caution": "Some of these results are doubtful; see the notes after them.", "values": {"static_permittivity": 17.0, "electronic_permittivity": 4.44, "ionic_permittivity": 12.6, "refractive_index": 2.11, "principal_refractive_indices": [2.106, 2.106, 2.108], "birefringence": 0.002, "reflectance_below_the_gap": 0.127, "electronic_polarisability_Å3_per_formula_unit": 15.4, "static_permittivity_tensor": [[16.6, 0, 0], [0, 16.6, 0], [0, 0, 17.9]], "electronic_permittivity_tensor": [[4.43, 0, 0], [0, 4.43, 0], [0, 0, 4.44]], "born_charges_e": [{"site": "Bi", "mean": 4.54, "tensor": [[4.78, 0.49, 0], [-0.49, 4.78, 0], [0, 0, 4.06]]}, {"site": "Mg1", "mean": 2.07, "tensor": [[2.1, 0.29, 0], [-0.29, 2.1, 0], [0, 0, 2.03]]}, {"site": "Mg2", "mean": 2.12, "tensor": [[2.18, -0.21, 0], [0.21, 2.18, 0], [0, 0, 2.02]]}, {"site": "Sb", "mean": 5.03, "tensor": [[4.87, -1.15, 0], [1.15, 4.87, 0], [0, 0, 5.35]]}, {"site": "O1", "mean": -2.29, "tensor": [[-2.4, -0.25, 0.81], [-0.36, -2.07, 0.21], [0.88, 0.31, -2.39]]}, {"site": "O2", "mean": -2.3, "tensor": [[-2.53, -0.46, 0.72], [-0.74, -2.28, 0.56], [0.68, 0.75, -2.1]]}], "infrared_active_frequencies_cm-1": [122, 137, 244, 248, 267, 281, 301, 309, 362, 380, 396, 401, 473, 490, 511, 586, 587, 668], "permittivity_that_each_adds": [1.49, 3.41, 0.56, 0.75, 0.05, 0.32, 0.01, 1.06, 1.97, 0.08, 0.78, 0.15, 1.11, 0.53, 0.01, 0.2, 0.11, 0.0], "other_optical_frequencies_cm-1": [], "highest_polar_longitudinal_frequency_cm-1": 685}, "structure": {"cell": {"a": 5.369, "c": 14.557}, "sites": [["Bi", "3a", 0, 0, 0], ["Mg", "3a", 0, 0, 0.2142], ["Mg", "3a", 0, 0, 0.7261], ["Sb", "3a", 0, 0, 0.5196], ["O", "9b", 0.0004, 0.344, 0.7901], ["O", "9b", 0.0754, 0.7097, 0.2788]], "relaxed_in": "r²SCAN", "starting_structure": "a calculated one from the Alexandria database"}, "ground_state": {"method": "r²SCAN", "program": "dft", "energy_above_hull_meV_per_atom": 48, "magnetic_order": "none"}, "notes_on_the_results": {"notes": ["The k-mesh may be coarse for the vibrations. It wasn't refined further, since a small error in their forces would change the static permittivity by under 4%.", "Of the 12.6 that the ions add to the mean permittivity, 3.41 comes from the vibration at 137 cm⁻¹ (kinetic energy 53% Bi, 23% Sb and 19% O), 1.97 from that at 362 cm⁻¹ (50% O, 37% Mg and 12% Sb) and 1.49 from that at 122 cm⁻¹ (52% Bi, 21% Sb and 18% O). The polar vibrations' mean frequency, weighted by what each adds and taken over inverse squares, is 190 cm⁻¹.", "The lowest optical vibration's kinetic energy is 52% Bi, 21% Sb and 18% O, and the highest one's 100% O.", "The remaining notes are on the crystal's structure and ground state.", "Without spin–orbit coupling, a wide gap in r²SCAN of an oxide of Bi is typically within about 10% of the measured edge of absorption."]}, "run_times": {"this_property": ["r²SCAN DFPT Γ-point phonons, permittivity and Born charges with their ground state (10 atoms, 98 k-points, further k-points of its own for the field's response): 15 s on 16 vCPUs (AMD EPYC)."]}}